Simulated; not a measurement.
{"formula": "LaCoGe3", "space_group": "I4mm", "property": "relaxed structure and ground state", "method": {"name": "r²SCAN0", "program": "dft", "in_general": "The crystal is relaxed with density functional theory in a plane-wave PAW code, using r²SCAN0, a hybrid of r²SCAN with a quarter of exact exchange, with spin. DFT starts from a learned potential's guess (PET-MAD or PET-OMat) where that lies near the starting structure, and from the starting structure too where the guess goes far. A few collinear magnetic orders are tried wherever a moment survives, and the relaxation keeps the starting symmetry unless such an order lowers it. All this is at 0 K, for perfectly ordered crystals, without zero-point energy, spin–orbit coupling, a Hubbard U or long-range dispersion forces. Here r²SCAN relaxes each crystal first and searches its magnetic orders. r²SCAN0 then relaxes it again on a coarser k-mesh, and its energy is corrected to the usual mesh by the change that r²SCAN shows between the two. In HSE06, where we tested it, that leaves an error of about 2 meV per atom in an insulator, and up to 20 in a metal. Where both functionals give a crystal no moments and a gap of over 0.15 eV, and r²SCAN shows that the coarser mesh displaces its structure, that is corrected in the same way.", "caveats": ["The hcp Co that was compared keeps the crystal's symmetry. In our tests in HSE06, a state of its d orbitals with lower symmetry lay up to 0.11 eV per atom below that, though still above fcc Co."]}, "notes": ["r²SCAN0 began from r²SCAN's result, and ran on a coarser k-mesh. Its energy is corrected to the usual mesh by the change that r²SCAN shows between the two, which in a metal leaves it uncertain by 5 to 20 meV per atom.", "The hcp Co that was compared keeps the crystal's symmetry. In our tests in HSE06, a state of its d orbitals with lower symmetry lay up to 0.11 eV per atom below that, though still above fcc Co."], "caution": "Some of these results are doubtful; see the notes after them.", "values": {"volume_Å3_per_atom": 18.4, "density_g_per_cm3": 7.5, "formation_energy_eV_per_atom": -0.435, "band_gap_eV": 0.0, "magnetic_order": "ferromagnetic", "net_spin_moment_μB_per_formula_unit": 0.56, "largest_atomic_spin_moment_μB": 1.03}, "structure": {"cell": {"a": 4.343, "c": 9.758}, "sites": [["La", "2a", 0, 0, 0], ["Co", "2a", 0, 0, 0.3361], ["Ge", "2a", 0, 0, 0.5695], ["Ge", "4b", 0, 0.5, 0.2417]], "relaxed_in": "r²SCAN0", "starting_structure": "a measured one from the Crystallography Open Database", "before_relaxation": {"space_group": "I4mm", "cell": {"a": 4.35, "c": 9.868}, "sites": [["La", "2a", 0, 0, 0], ["Co", "2a", 0, 0, 0.3361], ["Ge", "2a", 0, 0, 0.5659], ["Ge", "4b", 0, 0.5, 0.2353]]}}, "measured": ["Measured at an unlisted temperature: a = 4.350 Å and c = 9.868 Å (Pecharsky et al., Physical Review B 47, 11839, 1993; COD 1527923). The relaxed volume is 1.4% smaller. In the measured cell, the relaxed fractional coordinates put every atom within 0.04 Å of its measured place."], "notes_on_the_results": {"notes": ["Relaxed LaCoGe₃: space group I4mm, 5 atoms in the primitive cell, 18.40 Å³ per atom, 7.50 g/cm³", "Neighbours: La has 12 Ge (4 at 3.14, 4 at 3.21 and 4 at 3.33 Å) and 5 Co (1 at 3.28 and 4 at 3.46 Å). Co has 5 Ge (1 at 2.28 and 4 at 2.36 Å) and 5 La (1 at 3.28 and 4 at 3.46 Å). Ge1 has 1 Co at 2.28 Å, 4 Ge at 2.75 Å and 4 La at 3.14 Å. Ge2 has 2 Co at 2.36 Å (134° apart), 6 Ge (2 at 2.75 and 4 at 3.07 Å) and 4 La (2 at 3.21 and 2 at 3.33 Å).", "Formation energy: −0.435 eV per atom, from double hcp La (space group P6_3/mmc), hcp Co (space group P6_3/mmc, antiferromagnetic in the lowest state that our search found in r²SCAN0, unlike the real metal) and Ge (space group Fd-3m).", "Magnetism: ferromagnetic, with a net moment of 0.56 μB per formula unit (μ₀M = 0.071 T). The moments within atomic spheres, whose radii are about 0.4 of each atom's shortest bond and so grow with it, are La −0.06, Co 1.03, Ge2 −0.04 μB. r²SCAN gives smaller moments or none. These came from a start with parallel high spins in r²SCAN0, which ended 7 meV per atom below its run from r²SCAN's state, before any atom moved. Opposed spins of that size weren't tried, so they may lie lower.", "The d or f electrons can settle in several states. Started with a U on them, they end 7 meV per atom lower than from the usual start, before r²SCAN0 moves any atom, and that state is given. The U itself isn't in the result. In a metal so small a difference may come from the coarse k-mesh, so the other state may be the lower. In a magnetic alloy or element, r²SCAN0 has several states of the d orbitals, and one of lower symmetry may lie below this one. In our tests in HSE06 one did in four of eight such metals, by 0.04 to 0.21 eV per atom.", "r²SCAN had relaxed the crystal to 18.58 Å³ per atom.", "Band gap (r²SCAN0): none, so it is a metal."], "on_the_method": {"caveats": ["The U itself isn't in the result. In a metal so small a difference may come from the coarse k-mesh, so the other state may be the lower. In a magnetic alloy or element, r²SCAN0 has several states of the d orbitals, and one of lower symmetry may lie below this one. In our tests in HSE06 one did in four of eight such metals, by 0.04 to 0.21 eV per atom."]}}, "run_times": {"this_calculation": ["r²SCAN single point, 17 runs: from 6 s (5 atoms, 147 k-points) to 30 s (10 atoms, 216 k-points, spin-polarised, light settings) on 4 vCPUs (AMD EPYC), summing to 4.0 min.", "r²SCAN single point (10 atoms, 256 k-points, spin-polarised, light settings): 16 s on 16 vCPUs (AMD EPYC).", "r²SCAN relaxation (5 atoms, 400 k-points, 4 steps): 13 s on 4 vCPUs (AMD EPYC).", "r²SCAN0 single point, 3 runs (5 atoms, 147 k-points): from 57 s to 2.7 min (spin-polarised) on 16 vCPUs (AMD EPYC), summing to 5.8 min.", "r²SCAN0 relaxation, 2 runs (5 atoms, 147 k-points): 10 min (5 steps) and 52 min (spin-polarised, 6 steps) on 16 vCPUs (AMD EPYC).", "Together these used 18 vCPU-hours."]}}